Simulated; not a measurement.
{"formula": "Bi2(SeO4)(TeO3)2", "space_group": "C2/c", "property": "electric field gradients and quadrupole couplings", "method": {"name": "r²SCAN", "program": "dft", "known_error": "In our tests on 74 crystals, 83 quadrupole couplings of various elements lay typically 10% from the measured ones, and within 25% four times in five, though small ones can be far off."}, "notes": ["The gradients are for atoms at rest. Vzz is the tensor's principal value of largest size. A coupling is the size of eQVzz/h, for the isotope's tabulated quadrupole moment Q (Stone, IAEA, INDC(NDS)-0833, 2021, and for Bi arXiv:2503.19488). A site's number counts its element's sites in the structure's order. The gradients are calculated with harder PAW data than usual, which can change the gradients at elements other than Bi by about a tenth.", "Spin–orbit coupling is left out, which can move the gradients at and beside Bi and Te. In our tests it moved some heavy elements' by next to nothing, and Bi's in Bi₂Se₃ by over half.", "The remaining notes are on the crystal's structure and ground state.", "With spin–orbit coupling a gap in r²SCAN is usually too narrow, so it needn't be nearer the real one than the gap without."], "caution": "The crystal's structure or ground state is in some doubt; see the notes after the results.", "structure": {"cell": {"a": 16.073, "b": 7.671, "c": 8.178, "beta": 112.18}, "sites": [["Bi", "8f", 0.184, 0.1519, 0.1485], ["Te", "8f", 0.1165, 0.4293, 0.4641], ["Se", "4e", 0, 0.9019, 0.25], ["O", "8f", 0.0146, 0.2195, 0.9253], ["O", "8f", 0.0916, 0.0226, 0.309], ["O", "8f", 0.1302, 0.3753, 0.2495], ["O", "8f", 0.1954, 0.2711, 0.6201], ["O", "8f", 0.2012, 0.3857, 0.0039]], "relaxed_in": "r²SCAN", "starting_structure": "a measured one from the Crystallography Open Database"}, "values": {"sites": {"Bi": {"Vzz_1e21_V_per_m2": -34.2, "asymmetry": 0.4, "Vzz_axis": "at 38° to its shortest bond (to O)", "isotope": "209Bi", "quadrupole_coupling_size_MHz": 349, "highest_NQR_line_MHz": 57.5}, "Te": {"Vzz_1e21_V_per_m2": -49.4, "asymmetry": 0.17}, "Se": {"Vzz_1e21_V_per_m2": -1.85, "asymmetry": 0.16}, "O1": {"Vzz_1e21_V_per_m2": 16.5, "asymmetry": 0.07, "isotope": "17O", "quadrupole_coupling_size_MHz": 10.2, "highest_NQR_line_MHz": 3.06}, "O2": {"Vzz_1e21_V_per_m2": 16.8, "asymmetry": 0.09, "isotope": "17O", "quadrupole_coupling_size_MHz": 10.4, "highest_NQR_line_MHz": 3.12}, "O3": {"Vzz_1e21_V_per_m2": 10.7, "asymmetry": 0.71, "isotope": "17O", "quadrupole_coupling_size_MHz": 6.64, "highest_NQR_line_MHz": 1.84}, "O4": {"Vzz_1e21_V_per_m2": 11.3, "asymmetry": 0.6, "isotope": "17O", "quadrupole_coupling_size_MHz": 7.01, "highest_NQR_line_MHz": 1.98}, "O5": {"Vzz_1e21_V_per_m2": 9.59, "asymmetry": 0.74, "isotope": "17O", "quadrupole_coupling_size_MHz": 5.94, "highest_NQR_line_MHz": 1.64}}}, "ground_state": {"method": "r²SCAN", "program": "dft", "energy_above_hull_meV_per_atom": 21, "magnetic_order": "none"}, "notes_on_the_results": {"notes": ["By Löwdin's projections, Bi's p orbital along the axis of Vzz holds 0.57 electrons, and the two across it 0.48 each on average. These counts move charge from anions to cations, so they compare only between sites with like neighbours, and to about 0.03 electron. In our tests an imbalance of under 0.2 electron followed the gradient poorly.", "The remaining notes are on the crystal's structure and ground state.", "The ground state's band edges weren't searched for again with spin–orbit coupling, so its gap with that may be too wide.", "Without spin–orbit coupling, a wide gap in r²SCAN of an oxide of Bi is typically within about 10% of the measured edge of absorption."]}, "run_times": {"this_property": ["r²SCAN single point with electric field gradients (30 atoms, 100 k-points, 800 eV cutoff): 44 s on 16 vCPUs (AMD EPYC).", "r²SCAN single point (30 atoms, 100 k-points): 24 s on 16 vCPUs (AMD EPYC).", "Together these used 18 vCPU-minutes."]}}